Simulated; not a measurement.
{"formula": "NiAuF", "space_group": "Cmc2_1", "property": "magnetic moments under pressure", "method": {"name": "r²SCAN, from cells of slightly less and more volume with the shape and atoms relaxed, at 0 K", "program": "dft", "known_error": "In our tests of r²SCAN on three strongly magnetic metals, the net moment's fall with pressure was within 12% of the measured one in two of them, but three times too small in YFe₂, and in 29 crystals whose d ln m/d ln V was 1 or more, another meta-GGA found no magnetic order in half, and typically differed by a factor of two in the rest."}, "notes": ["The values leave out spin–orbit coupling.", "The remaining notes are on the crystal's structure and ground state.", "Without a U, r²SCAN can turn an insulating oxide or halide with moments into a metal.", "r²SCAN can give a metal moments that are too large, or that the real one lacks, and can choose the wrong order."], "values": {"log_moment_slope_with_log_volume": 0.17, "hydrostatic_bulk_modulus_GPa": 80.2}, "structure": {"cell": {"a": 2.806, "b": 12.073, "c": 5.212}, "sites": [["Ni", "4a", 0, 0.1529, 0], ["Au", "4a", 0, 0.4777, 0.2005], ["F", "4a", 0, 0.2644, 0.7041]], "relaxed_in": "r²SCAN", "starting_structure": "a calculated one from the Alexandria database"}, "ground_state": {"method": "r²SCAN", "program": "dft", "energy_above_hull_meV_per_atom": 277, "magnetic_order": "antiferromagnetic"}, "notes_on_the_results": {"notes": ["With 2% less and more volume (steps of 0.02 in ln V), and the shape and atoms relaxed, in the same magnetic order, the pressure changes by +1.46 and −1.75 GPa, which is a bulk modulus of 80.2 GPa. Each 1% of volume changes a by 0.23%, b by 0.31% and c by 0.46%.", "The integral of the spin density's size, which is 0.54 μB per atom, changes by −0.28% when squeezed and by +0.38% when stretched, so d ln m/d ln V is 0.17."]}, "run_times": {"this_property": ["r²SCAN relaxation in a fixed cell, 8 runs (6 atoms, 960 k-points, spin-polarised): from 44 s (4 steps) to 1.8 min (5 steps) on 16 vCPUs, summing to 11 min."]}}